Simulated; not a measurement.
{"formula": "Mn2Mo3O8", "space_group": "P6_3mc", "property": "the gap in a hybrid made for molecules, with unscreened exchange at long range", "method": {"name": "a long-range corrected hybrid, starting from the crystal as relaxed in r²SCAN+U (U = 1.7 eV on Mn and 2.7 eV on Mo)", "program": "dft", "settings": {"hybrid": "CAM-B3LYP"}, "run_in": "CAM-B3LYP", "as_run": ["The DFT code calculated the crystal as relaxed in r²SCAN+U, with no atom moved and in its magnetic order, in CAM-B3LYP, which has 19% exact exchange at short range and 65% at long range, with parameters fitted to molecules."], "in_general": "CAM-B3LYP (Yanai et al., 2004) and LC-ωPBE (Vydrov and Scuseria, 2006) lack a crystal's screening. Spin–orbit coupling and zero-point motion are left out. Allowing for those, in our tests CAM-B3LYP's gaps were 1 to 3 eV too wide in semiconductors and main-group oxides, and LC-ωPBE's 4 to 5, reaching 5 and 7 with partly filled d shells. CAM-B3LYP was within about 1 eV in alkali halides and alkaline-earth fluorides. The DFT code gives the levels and the moments. Our own scripts find the band edges, taking levels between the k-mesh's points from a like hybrid of shorter range."}, "notes": ["The DFT code calculated the crystal as relaxed in r²SCAN+U, with no atom moved and in its magnetic order, in CAM-B3LYP, which has 19% exact exchange at short range and 65% at long range, with parameters fitted to molecules."], "values": {"band_gap_by_CAM-B3LYP_in_eV": 5.74}, "structure": {"cell": {"a": 5.799, "c": 10.303}, "sites": [["Mn", "2b", "1/3", "2/3", 0], ["Mn", "2b", "1/3", "2/3", 0.4381], ["Mo", "6c", 0.1453, 0.8547, 0.7021], ["O", "2a", 0, 0, 0.0637], ["O", "2b", "1/3", "2/3", 0.8031], ["O", "6c", 0.1644, 0.8356, 0.3159], ["O", "6c", 0.4876, 0.5124, 0.5929]], "relaxed_in": "r²SCAN+U (U = 1.7 eV on Mn and 2.7 eV on Mo)", "starting_structure": "a measured one from the Crystallography Open Database"}, "notes_on_the_results": {"notes": ["Band gap (CAM-B3LYP): 5.74 eV, indirect, from K to L. The least direct gap is 5.77 eV, at M. r²SCAN+U's own gap is 1.98 eV, and direct.", "Moments in CAM-B3LYP: Mn1 4.05 (4.03 before), Mn2 4.20 (4.17 before) μB, with a net moment of 0.00 μB per formula unit."]}, "run_times": {"this_calculation": ["CAM-B3LYP single point (26 atoms, 32 k-points, spin-polarised): 5.5 min on 16 vCPUs (AMD EPYC).", "The DFT code, double-range-separated hybrid single point with band energies (26 atoms, 32 k-points, bands at 2 k-points, spin-polarised): 4.0 min on 16 vCPUs (AMD EPYC).", "Together these used 2.5 vCPU-hours."]}}